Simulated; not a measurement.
{"formula": "Nb4Pd3Se12", "space_group": "C2/m", "property": "band gap", "method": {"name": "HSE06, without phonons or spin–orbit coupling", "program": "dft", "known_error": "In our tests HSE06 closed several narrow gaps, of up to 0.3 eV, and an optical one of 0.75 eV. A zero can also be false where the real crystal has a lower symmetry."}, "notes": ["The calculation keeps the crystal's symmetry, so it could miss a gap that needs orbitals or charges to order, or atoms to pair."], "structure": {"cell": {"a": 13.26, "b": 3.513, "c": 19.72, "beta": 113.83}, "sites": [["Pd", "2a", 0, 0, 0], ["Pd", "4i", 0.2503, 0, 0.287], ["Nb", "4i", 0.2431, 0, 0.5885], ["Nb", "4i", 0.3617, 0, 0.8488], ["Se", "4i", 0.021, 0, 0.8829], ["Se", "4i", 0.1335, 0, 0.4404], ["Se", "4i", 0.1602, 0, 0.7607], ["Se", "4i", 0.1986, 0, 0.0767], ["Se", "4i", 0.4004, 0, 0.4165], ["Se", "4i", 0.395, 0, 0.7222]], "relaxed_in": "r²SCAN+rVV10", "starting_structure": "a calculated one from the Open Quantum Materials Database"}, "values": {"band_gap_eV": 0.0}, "ground_state": {"method": "r²SCAN+rVV10", "program": "dft", "energy_above_hull_meV_per_atom": 38, "band_gap_eV": 0.0, "magnetic_order": "none"}, "run_times": {"this_property": ["HSE06 single point with band energies (19 atoms, 40 k-points, bands at 12 k-points): 82 s on 32 vCPUs (Intel Xeon).", "HSE06 single point (19 atoms, 40 k-points): 52 s on 32 vCPUs (Intel Xeon).", "Together these used 71 vCPU-minutes."]}}